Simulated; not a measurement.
{"formula": "Cs2Ag2PuTe4", "space_group": "C2/m", "property": "orbital make-up of the electronic states", "method": {"name": "r²SCAN+rVV10, with Löwdin's projections of the states", "program": "our DFT code", "known_error": "In our tests on 61 crystals, our DFT code and VASP agreed within 0.05 eV on a centre and 1 point on a share nine times in ten, but another choice of orbitals often changes a share by 10 to 60% of itself, and typically moves a centre by 0.1 eV, or by 0.3 for an early metal's d and 0.7 for a metal's p."}, "notes": ["Our DFT code projects the states on free atoms' orbitals, made orthogonal by Löwdin's method, and our own script averages over energy, so counts and shares are approximate.", "A shell's centre is the mean energy of the middle 80% of its filled states, over all its element's atoms, and its marks are the means around their 10% and 90% points. Its count includes its share of the bonds, so a formally empty shell has one too.", "Energies are from the valence-band top, and states are counted down to −12 eV, or −17 for Cs 5p, Pu 6d, Te 5s and Te 5p. A shell may have gaps between its marks, so its centre is a mean and needn't be a level. Weight in a distant band can pull a mark far out, and the centre too.", "In reality the 5f states of Pu are much changed by spin–orbit coupling and by correlation, which are left out, so their figures are only a rough guide.", "The shares of the highest filled and the lowest empty state are means over any states that are degenerate with them. Those within 0.3 eV can differ, since a flatter band nearby can outweigh that state.", "The rest of the states lies in shells that aren't named, such as most elements' outer s, or in no orbital, as between the atoms. Most metals' empty p shells aren't projected on, so their neighbours' counts and shares take in part of that weight.", "The empty d shell of Cs isn't projected on, so the other atoms' shares take in part of that weight.", "The d shell of Pu is wide enough to take in part of the neighbours' states, so its weight in the filled states can be too high.", "These states are calculated without spin–orbit coupling, which would split Cs 5p and Te 5p, and could mix or swap the make-up of the band edges.", "The remaining notes are on the crystal's structure and ground state.", "A partly filled 5f shell has several states in r²SCAN, and a calculation can end in one that is up to 0.1 eV per atom above the lowest, with another gap and another ranking of the magnetic orders.", "The ground state's band edges weren't searched for again with spin–orbit coupling, so its gap with that may be too wide. The ground state's two gaps alone don't show whether spin–orbit coupling has inverted the bands.", "r²SCAN+rVV10 can choose the wrong magnetic order, or give one to a crystal that really has none."], "caution": "The crystal's structure or ground state is in some doubt; see the notes after the results.", "structure": {"cell": {"a": 16.488, "b": 4.529, "c": 8.913, "beta": 108.64}, "sites": [["Cs", "4i", 0.1336, 0, 0.5675], ["Ag", "4i", 0.3171, 0, 0.0171], ["Pu", "2a", 0, 0, 0], ["Te", "4i", 0.1926, 0, 0.181], ["Te", "4i", 0.4854, 0, 0.228]], "relaxed_in": "r²SCAN+rVV10", "starting_structure": "a calculated one from the Alexandria database"}, "values": {"filled_shells": {"Cs 5p": {"electrons_per_atom": 6.0, "centre_eV": -8.74, "lower_mark_eV": -9.0, "upper_mark_eV": -8.6}, "Ag 4d": {"electrons_per_atom": 9.9, "centre_eV": -3.93, "lower_mark_eV": -4.5, "upper_mark_eV": -2.4}, "Pu 6d": {"electrons_per_atom": 2.4, "centre_eV": null, "lower_mark_eV": null, "upper_mark_eV": -1.1}, "Pu 5f": {"electrons_per_atom": 5.2, "centre_eV": -1.34, "lower_mark_eV": -1.9, "upper_mark_eV": -0.4}, "Te 5s": {"electrons_per_atom": 1.7, "centre_eV": -10.6, "lower_mark_eV": -11.0, "upper_mark_eV": -8.3}, "Te 5p": {"electrons_per_atom": 4.7, "centre_eV": -1.9, "lower_mark_eV": -4.0, "upper_mark_eV": -0.5}}, "shares_within_0.3_eV_of_the_valence_band_top_percent": {"Te 5p": 52, "Pu 5f": 32, "Ag 4d": 11, "Pu 6d": 3, "the rest": 2}, "shares_within_0.3_eV_of_the_conduction_band_bottom_percent": {"Pu 5f": 68, "Te 5p": 25, "Ag 4d": 3, "Pu 6d": 1, "Te 5s": 1, "the rest": 3}, "shares_of_the_highest_filled_state_percent": {"Te 5p": 70, "Ag 4d": 17, "Pu 6d": 11, "the rest": 1}, "shares_of_the_lowest_empty_state_percent": {"Pu 5f": 80, "Te 5p": 15, "Ag 4d": 1, "Te 5s": 1, "the rest": 3}}, "ground_state": {"method": "r²SCAN+rVV10", "program": "our DFT code", "energy_above_hull_meV_per_atom": 0, "magnetic_order": "antiferromagnetic"}, "notes_on_the_results": {"notes": ["Part of Pu 6d lies far down, among the s bands, which pull its lower mark down to −10.6 eV, and can pull its centre too, which comes out at −3.54 eV, so neither is given as a value.", "The highest energy at which Cs 5p holds most of the states is −8.53 eV, and the next band begins 3.85 eV above that.", "The remaining notes are on the crystal's structure and ground state.", "The ground state's moments on plutonium are the spins alone, without the orbital moments that spin–orbit coupling brings. The real moments on plutonium, and their order, may be quite different, or they may vanish.", "In r²SCAN+rVV10, a gap as narrow as this crystal's is often half the real one, or less."]}, "run_times": {"this_property": ["Our DFT code, r²SCAN+rVV10 single point with density of states (18 atoms, 4×4×4 k-mesh, 392-point k-mesh for the density of states, spin-polarised): 7.7 min on 16 vCPUs (Intel Xeon)."]}}